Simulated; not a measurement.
{"property": "core-level binding energies and their shifts (XPS)", "surface": "Ir(111), with a quarter layer of O in fcc hollows (2×2)", "species": "WCl5 (tungsten pentachloride), adsorbed whole. Its W is bonded to 1 O of the surface; 2 of its Cl are each bonded to 1 Ir of the surface. Within the slab 2 Ir–O bonds opened.", "structure_from": "r²SCAN+rVV10 in our DFT code relaxed it, after a search with a learned potential. It's the lowest structure found in which the adsorbate stays whole, and its reactions, which may lead lower, weren't searched for. In that functional it lies at -3.48 eV from the clean slab and the free adsorbate.", "series": ["Core levels after adsorption of compounds of W on Ir(111), with a quarter layer of O in fcc hollows (2×2), changing the ligands", "Core levels after adsorption of the compounds MCl5 on Ir(111), with a quarter layer of O in fcc hollows (2×2), changing the central atom M", "Core levels after adsorption of WCl5 on metals with adsorbed O, changing the metal, with its usual cover of O"], "slab": "The slab was cut from the bulk crystal, with 4 atomic layers. The lowest 2 are held at the bulk's places. Here its cell has 64 Ir, 4 O, W and 5 Cl in all, on 1.02 nm², which makes 0.98 of the added species per nm².", "definition": "A binding energy is the energy that takes one electron out of that atom's core shell, with the other electrons relaxed and the nuclei held, as in the main line of an X-ray photoelectron spectrum (XPS). It counts from the Fermi level. For a shift from a gas, the clean face's work function is added. A shift is this line less the other, so that a positive one is a higher binding energy. Its initial-state part is the change in the depth of the shell's Kohn–Sham level without a hole, and its final-state part is the rest, which is negative where the hole is better screened. Satellites, multiplets and vibrations are left out.", "method": "Plane-wave PAW DFT in VASP 6.6.1, in r²SCAN, RPBE and PBEsol, all on that one structure, with a cutoff of 450 eV, real-space projectors, Gaussian smearing of 0.15 eV, a shifted 3×3 mesh, and the Coulomb kernel cut off across the vacuum. The PAW files are Ir, O, W_sv_GW and Cl_GW. Each energy is the difference of two self-consistent total energies, with and without the hole (ΔSCF). The hole is spherical and has no spin, and the rest of the core is frozen. The runs have no spin. The electron goes to the Fermi level. Our own classical correction, for a charge and its mirror image with the calculated dipole, takes out the repulsion of the hole's periodic images. Charges are Bader's, from critic2, and count the hole's own. They're only a rough guide to a shift, since a hole makes its atom's basin swell, and the border between two atoms of one element moves easily. So a species' gain of Bader electrons overstates what the hole draws from the slab, most of all where its atom is bonded to the surface. A bond here is a distance within about 0.4 Å of the sum of two covalent radii.", "scale": "The calculation gives only differences, so each functional is made to match one measured line of each element, which no shift depends on: W 4f7/2 at 31.4 eV from the Fermi level in tungsten (as given by the X-Ray Data Booklet); Cl 2p3/2 at 207.39 eV in HCl gas (as given by Beach, 1985); Ir 4f7/2 at 60.8 eV from the Fermi level in iridium (as given by the X-Ray Data Booklet); O 1s at 539.9 eV in H2O gas (as given by Ozaki et al., 2016).", "known_errors": "Our lab check was on faces of metals, clean and with atoms or small molecules. r²SCAN missed 19 measured shifts of the substrate's own top atoms by 0.07 eV on average, or 20% of their mean size (RPBE by 0.06 eV and PBEsol by 0.06 eV), and by 0.1 at most, and had the right sign in 15 of the 15 of 0.2 eV or more. It missed 34 binding energies by 0.20 eV on average, or 0.05% (RPBE by 0.26 eV and PBEsol by 0.27 eV), and by 0.7 at most. In a change of those from one species or surface to another it missed by 0.29 eV, or 23% of the changes' mean size. That met our own marks. It had no case like this one, with such a species on this sort of substrate, so these values' errors may be larger. A transition metal's own line in a compound is less sure: r²SCAN missed 6 measured shifts of Ti, Cr, Fe and Co between gases by 0.45 eV on average, or 18% (HSE06 by 0.30 eV). The scale of W is set in a metallic crystal, and carries over to other materials less well. On such scales r²SCAN's binding energies of gases were off from measurements by -0.1 to +0.1 eV for Sn, -1.2 to -0.3 eV for Ti, -1.1 to -0.3 eV for Cr, +0.3 to +0.4 eV for Fe and +0.2 to +0.9 eV for Co (at most 0.3%), and no other element was tested. A distance between such a line and another element's has that error too, and shifts between like compounds should be surer. On the molecules by which we chose the PAW files, r²SCAN's shifts differed on average from those of all-electron PySCF, whose whole core relaxes, by 0.07 eV for W (1%; 4 molecules; 0.03 eV in the final-state part alone), 0.09 eV for Cl (3%; 7 molecules; 0.03 eV in the final-state part alone) and 0.03 eV for O (2%; 8 molecules; 0.05 eV in the final-state part alone). No all-electron calculation has tested the frozen core of Ir. In tests on Al, Cu or Ru, a line moved by 0.02 eV on average and 0.07 at most with the holes twice as far apart, at the same coverage (6 holes, in PBEsol); by 0.01 eV on average and 0.02 at most with a finer k-mesh (6 holes, in PBEsol); by 0.04 eV on average and 0.14 at most with a cutoff of 600 eV and exact projectors (6 holes, in r²SCAN). At the top of a tall species the holes' distance moved one by 0.11 eV. No thicker slab of a metal was tested. No shift of a surface species from a free molecule was checked against measurements, and such a one also has the error of the face's vacuum level. The lines are for this coverage, and include the field of the species in the other cells. In three PBEsol tests outside metals, a quarter of the coverage moved a line by 0.14 to 0.37 eV, or 14 to 27% of the species' change to the vacuum level. A line also depends on its structure: bonds 0.02 Å shorter moved one molecule's Hf 4f by 0.22 eV.", "substrate": {"about": "Its own lines are of a hole in a supercell of 64 atoms of the bulk crystal, at the slab's calculated lattice. The scales' crystals have lattices of their own, so even a pure metal's line can differ a little from the one that sets its scale.", "binding_energy_eV": {"Ir 4f7/2": {"r²SCAN": 60.81, "RPBE": 60.81, "PBEsol": 60.81}}, "clean_face's_work_function_eV": {"r²SCAN": 5.71, "RPBE": 5.47, "PBEsol": 5.73}, "work_function_with_the_species_in_r²SCAN_eV": 5.83}, "lines": [{"line": "W 4f7/2", "atom": "W1", "which_is": "W in WCl5, bonded to 5 Cl, and to O of the surface", "atoms_like_it_with_itself": 1, "bond_lengths_ang": {"Cl": [2.25, 2.26, 2.31, 2.5, 2.52], "surface O": [1.76]}, "height_over_the_clean_face's_outermost_heavy_atom_ang": 2.3, "binding_energy_eV": {"r²SCAN": 33.24, "RPBE": 33.09, "PBEsol": 33.07}, "shifts": [{"from": "free WF6's W bonded to 6 F", "eV": {"r²SCAN": -6.92, "RPBE": -6.62, "PBEsol": -6.37}, "initial-state_part_in_r²SCAN_eV": -2.3, "final-state_part_in_r²SCAN_eV": -4.62}], "in_r²SCAN": {"bader_charge_without_and_with_the_hole_e": [2.45, 2.02], "species'_gain_of_bader_electrons_with_the_hole": 1.19, "correction_for_the_hole's_images_already_included_eV": -0.01}}, {"line": "Cl 2p3/2", "atom": "Cl2", "which_is": "Cl in WCl5, bonded to W, and to Ir of the surface", "atoms_like_it_with_itself": 2, "bond_lengths_ang": {"W": [2.5], "surface Ir": [2.39]}, "height_over_the_clean_face's_outermost_heavy_atom_ang": 1.2, "binding_energy_eV": {"r²SCAN": 198.23, "RPBE": 198.32, "PBEsol": 198.38}, "shifts": [{"from": "free HCl's Cl bonded to H", "eV": {"r²SCAN": -3.45, "RPBE": -3.6, "PBEsol": -3.28}, "initial-state_part_in_r²SCAN_eV": 0.87, "final-state_part_in_r²SCAN_eV": -4.32}], "in_r²SCAN": {"bader_charge_without_and_with_the_hole_e": [-0.43, 0.03], "species'_gain_of_bader_electrons_with_the_hole": 0.72, "correction_for_the_hole's_images_already_included_eV": 0.0}}, {"line": "Cl 2p3/2", "atom": "Cl3", "which_is": "Cl in WCl5, bonded to W", "atoms_like_it_with_itself": 1, "bond_lengths_ang": {"W": [2.31]}, "height_over_the_clean_face's_outermost_heavy_atom_ang": 3.9, "binding_energy_eV": {"r²SCAN": 197.79, "RPBE": 197.88, "PBEsol": 197.91}, "shifts": [{"from": "free HCl's Cl bonded to H", "eV": {"r²SCAN": -3.89, "RPBE": -4.04, "PBEsol": -3.75}, "initial-state_part_in_r²SCAN_eV": -0.01, "final-state_part_in_r²SCAN_eV": -3.88}], "in_r²SCAN": {"bader_charge_without_and_with_the_hole_e": [-0.49, 0.05], "species'_gain_of_bader_electrons_with_the_hole": 0.88, "correction_for_the_hole's_images_already_included_eV": -0.07}}, {"line": "Cl 2p3/2", "atom": "Cl4", "which_is": "Cl in WCl5, bonded to W", "atoms_like_it_with_itself": 2, "bond_lengths_ang": {"W": [2.26]}, "height_over_the_clean_face's_outermost_heavy_atom_ang": 3.3, "binding_energy_eV": {"r²SCAN": 198.05, "RPBE": 198.16, "PBEsol": 198.18}, "shifts": [{"from": "free HCl's Cl bonded to H", "eV": {"r²SCAN": -3.63, "RPBE": -3.76, "PBEsol": -3.48}, "initial-state_part_in_r²SCAN_eV": 0.62, "final-state_part_in_r²SCAN_eV": -4.25}], "in_r²SCAN": {"bader_charge_without_and_with_the_hole_e": [-0.43, 0.06], "species'_gain_of_bader_electrons_with_the_hole": 0.88, "correction_for_the_hole's_images_already_included_eV": -0.02}}, {"line": "Ir 4f7/2", "atom": "Ir5", "which_is": "surface Ir bonded to 9 Ir, and to Cl of the species", "atoms_like_it_with_itself": 2, "bond_lengths_ang": {"Ir": "2.68 to 2.75", "species Cl": [2.39]}, "height_over_the_clean_face's_outermost_heavy_atom_ang": -1.2, "binding_energy_eV": {"r²SCAN": 60.46, "RPBE": 60.46, "PBEsol": 60.48}, "shifts": [{"from": "the substrate's own line", "eV": {"r²SCAN": -0.35, "RPBE": -0.34, "PBEsol": -0.33}, "initial-state_part_in_r²SCAN_eV": -0.4, "final-state_part_in_r²SCAN_eV": 0.05}], "in_r²SCAN": {"bader_charge_without_and_with_the_hole_e": [0.09, -0.08], "range_of_the_like_atoms'_initial-state_shifts_from_this_one_eV": [0.0, 0.23], "correction_for_the_hole's_images_already_included_eV": 0.0}}, {"line": "O 1s", "atom": "O6", "which_is": "surface O bonded to Ir, and to W of the species", "atoms_like_it_with_itself": 1, "bond_lengths_ang": {"Ir": [1.99], "species W": [1.76]}, "height_over_the_clean_face's_outermost_heavy_atom_ang": 0.8, "binding_energy_eV": {"r²SCAN": 530.67, "RPBE": 530.7, "PBEsol": 530.91}, "in_r²SCAN": {"bader_charge_without_and_with_the_hole_e": [-0.89, -0.64], "correction_for_the_hole's_images_already_included_eV": 0.0}}], "agreement_of_the_functionals": {"shifts_whose_sign_they_agree_on": 5, "shifts_whose_sign_they_disagree_on": 0, "their_mean_span": "0.29 eV, or 8% of the shifts' mean size"}, "clean_face's_top_atoms'_binding_energies_in_r²SCAN_eV": ["O bonded to 3 Ir, 0.0 Å deep: 530.22", "Ir bonded to O and 9 Ir, 1.2 Å deep: 60.71", "Ir bonded to 9 Ir, 1.3 Å deep: 60.08", "Ir bonded to 12 Ir, 3.4 Å deep: 60.88"], "structure": {"about": "In Å, with z along the outward normal. The atoms with lines are numbered, and the rest of the species and the slab's nearest atoms follow.", "cell_ang": [[10.844, 0.0, 0.0], [-5.422, 9.391, 0.0], [0.0, 0.0, 22.0]], "atoms": ["W1 0.00 0.00 0.00", "Cl2 0.58 2.15 -1.14", "Cl3 1.47 0.80 1.59", "Cl4 -0.19 -2.05 0.94", "Ir5 0.60 1.95 -3.52", "O6 -0.72 -0.40 -1.56", "Cl -1.83 0.93 0.94", "Cl 2.13 -0.72 -1.14", "Ir -0.76 -0.42 -3.54", "Ir 2.00 -0.42 -3.54", "Ir 0.61 0.38 -5.71", "Ir 1.95 2.72 -5.75", "Ir -0.74 2.72 -5.76", "Ir 1.91 4.34 -3.53", "Ir -0.71 4.34 -3.53", "Ir 3.35 1.92 -3.54", "Ir -2.15 1.91 -3.55", "O -2.10 3.53 -2.30", "O 3.30 3.53 -2.29", "Ir -3.44 -0.38 -3.54", "Ir -2.08 -2.75 -3.60", "Ir 3.29 -2.75 -3.60", "Ir 0.60 -2.80 -3.62", "Ir 4.66 -0.38 -3.54"]}, "run_times": ["the ground state of a slab in VASP, in PBEsol and then RPBE and then r²SCAN (74 atoms): 1,698 s on 16 vCPUs (AMD EPYC).", "a core hole of a slab in VASP, in PBEsol and then RPBE and then r²SCAN, 6 runs (74 atoms): 2,456 to 5,813 s each on 16 vCPUs (AMD EPYC, Intel Xeon)."]}